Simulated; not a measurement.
{"formula": "Sn3S4", "space_group": "C2/m", "property": "spin–orbit splittings at the band edges", "method": {"name": "r²SCAN with spin–orbit coupling", "program": "dft", "known_error": "In our tests on 11 semiconductors with no atom heavier than tellurium, r²SCAN's split-off energies were typically 5% under the measured ones (in Carrier and Wei, arXiv:cond-mat/0403409), while its gaps are usually too narrow, and its spin splittings have had only one test against measurement (Sakano et al., arXiv:1205.3005)."}, "notes": ["The bands, and so the gap, were made self-consistent with spin–orbit coupling, with no atom moved.", "The crystal has an inversion, which with time reversal keeps every level twofold, so no band's spins are split.", "Coordinates of k are in the reciprocal axes of the conventional cell."], "caution": "The crystal's structure or ground state is in some doubt; see the notes after the results.", "structure": {"cell": {"a": 15.052, "b": 3.766, "c": 6.293, "beta": 108.37}, "sites": [["Sn", "2a", 0, 0, 0], ["Sn", "4i", 0.2588, 0, 0.2745], ["S", "4i", 0.1462, 0, 0.8425], ["S", "4i", 0.4189, 0, 0.7339]], "relaxed_in": "r²SCAN+rVV10", "starting_structure": "a calculated one from the Alexandria database"}, "values": {"r²SCAN_gap_without_the_coupling_eV": 0.47, "r²SCAN_gap_with_the_coupling_eV": 0.47, "valence_top_at": "zone-boundary point k = (1, 0, −0.5)", "conduction_bottom_at": "zone-boundary point k = (1, 0, −0.5)", "valence_spin_splitting_meV": 0, "valence_spin_splitting_coefficient_α_eV_Å": 0, "conduction_spin_splitting_meV": 0, "conduction_spin_splitting_coefficient_α_eV_Å": 0}, "ground_state": {"method": "r²SCAN+rVV10", "program": "dft", "energy_above_hull_meV_per_atom": 90, "magnetic_order": "none"}, "notes_on_the_results": {"notes": ["Without the coupling, neither edge is a threefold level that lies clear of the other bands, so no split-off energy is given.", "The remaining notes are on the crystal's structure and ground state.", "In r²SCAN+rVV10, a gap as narrow as this crystal's is often half the real one, or less."]}, "run_times": {"this_property": ["r²SCAN single point, 2 runs (7 atoms): 5 s (60 k-points) and 8 s (225 k-points) on 4 vCPUs (AMD EPYC).", "r²SCAN single point with band energies (7 atoms, 135 k-points, bands at 226 k-points): 9 s on 16 vCPUs (AMD EPYC).", "r²SCAN single point with band energies (7 atoms, 135 k-points, bands at 22 k-points): 7 s on 4 vCPUs (AMD EPYC).", "r²SCAN+SOC single point with band energies (7 atoms, 96 k-points, with a search for the band edges over many further k-points): 12 s on 16 vCPUs (AMD EPYC).", "Together these used 6.9 vCPU-minutes."]}}